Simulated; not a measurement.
{"title": "Selective deposition: H₂ [hydrogen] on what Ru(chd)(CO)₃ [tricarbonyl(1,3-cyclohexadiene)ruthenium] leaves on β-Si₃N₄(0001) with 6.0 OH and 6.0 NH per nm²", "notation": "A star marks what is bound to the surface. ·H marks a molecule or ligand that has taken up a hydrogen. chd is 1,3-cyclohexadiene and CO is carbonyl. Where an atom is called the face's, it may be the fragment's.", "series": [{"series": "Selective deposition: H₂ [hydrogen] on what Ru(chd)(CO)₃ [tricarbonyl(1,3-cyclohexadiene)ruthenium] leaves on each surface", "what_changes": "the surface"}, {"series": "Selective deposition: H₂ [hydrogen] on what each precursor leaves on β-Si₃N₄(0001) with 6.0 OH and 6.0 NH per nm²", "what_changes": "the precursor"}, {"series": "Selective deposition: each co-reactant on what Ru(chd)(CO)₃ [tricarbonyl(1,3-cyclohexadiene)ruthenium] leaves on β-Si₃N₄(0001) with 6.0 OH and 6.0 NH per nm²", "what_changes": "the co-reactant"}], "method": {"slab": "The slab was cut from the bulk crystal, with five atomic planes. Its lowest layers are held at the bulk's places, and their cut bonds are capped with H. Its top was annealed with the learned potential PET-MAD-S 1.6, and r²SCAN+rVV10 then chose among several forms. It carries the product of the fastest first reaction that was found, Ru(chd)(CO)₃ → Ru(chd)(CO)₂* + CO. For this record DFT relaxed all but the 60 held atoms of the slab's 169 (RuSi₄₅C₈H₄₄N₆₀O₁₁), in a periodic cell of 13.16 by 13.16 Å at 120° (1.50 nm²) that is 30 Å high.", "dft": "Plane-wave PAW DFT, with a cutoff of 540 eV (around which the plane waves fade out), the Γ point alone, Gaussian smearing of 0.01 eV and a dipole correction. Each gas is one molecule in a box, at the same cutoff. Structures were converged on r²SCAN+rVV10's own forces, to 0.03 eV/Å unless a doubt says otherwise, by our optimiser, in which a learned potential only chooses the next point. Each energy is then a single point with a search for lower electronic states, magnetic ones included. The values in HSE06-D3(BJ), optB88-vdW, rev-vdW-DF2 and ωB97M-V are such single points on r²SCAN+rVV10's structures, and not those methods' own minima or saddles.", "search_for_poses": "The bound state is the lowest unreacted one that the searches for reactions met, so only places near the reacting sites were tried.", "search_for_reactions": "The sorts of reaction were chosen by rule, from the molecule's groups and the face's sites. Each was searched with the potential PET-MAD (PET-MAD-S 1.6, learned from r²SCAN without spin), with D3(BJ) added, from many docked starts at a few sites of each kind, by climbing from half-made bonds and by driving them. A second search with a learned potential proposed further paths. DFT followed the likeliest paths of the likeliest sorts, going by their tops and by how firmly their products are held. A product is its own path's, and a lower one may lie at another site. A saddle has a negative curvature in DFT, and was followed down on both sides. No barrier was searched for between the gas, the bound state and a path's own start. A lower path, or another reaction altogether, may exist.", "warnings": "The optimiser's points go through the program's interface for dynamics, which can warn of a trajectory's energy whenever the search jumps to an unrelated structure. A real change of electronic state at a given structure shows against its single point, and is then listed as a doubt.", "states": "All of these are r²SCAN+rVV10's, unless a key names another method. An atom's number is its place in the cell, and a bonded neighbour is any atom within about 1.3 times the sum of the covalent radii, which at a saddle can be a mere contact. Energies count from the surface before the step, with any arriving gas far away. An imaginary wavenumber is from DFT's curvature along a direction that the optimiser's model gave, so its size is a lower limit. A slab's gap and edges are those of the whole thin slab at its k-points, surface states and underside included, so they aren't the material's own. Where a molecule has no bound empty level, its LUMO is a state of its box. The dipole is the whole cell's, and is positive where its positive end is on top. Lists of vibrations hold the other atoms still, and so can give a smaller imaginary one. Positions are those of the molecule and the atoms that hold it, with the vacuum along +z."}, "known_errors": ["This method's transition states missed our check against measurements: r²SCAN+rVV10 put 18 of 19, mostly of small molecules on silicon and metals, lower against the gas than experiments do, and was off by 0.38 eV on average (76% of their mean size, or 3.7 decades in a rate at 250 °C), and rev-vdW-DF2 by 0.30 eV (59%). A second check judged r²SCAN+rVV10's mean errors by pass marks that we fixed beforehand. Its measurements are mostly of small molecules, and its desorptions mostly of weakly bound ones, near 200 K. The 55 free-energy barriers to desorption from metals were 22% off, mostly too high, which passes, but is no better than guessing one value for all (rev-vdW-DF2 was 30% off, mostly too low, and misses). Without Au and Ag r²SCAN+rVV10's error is 32%, which would miss. The 31 on bare oxides and graphite were 18% off, which passes (rev-vdW-DF2 was 29% off, and misses). The 20 prefactors of desorption were 1.5 decades off, mostly too high, which only just passes, but is no better than guessing one value for all. The 16 free-energy barriers to a first reaction on metals were 26% off, mostly too low, which misses (rev-vdW-DF2 was 26% off, mostly too low, and misses). The 14 free-energy barriers to a layer's decomposition on metals were 51% off, mostly too high, which misses, and is no better than guessing one value for all (rev-vdW-DF2 was 50% off, and misses). The worst was four times too high, in a perfect layer that left its fragments no free site, and 3 more layers gave no value. The 10 chances that a precursor reacts at a collision were 4.2 decades off, too high in 8, which misses, and is no better than guessing one value for all (rev-vdW-DF2 was 4.0 decades off, too high in 8, and misses). About half of those references are our estimates from the dose that saturates a face, whereas the calculation is for its best site. The 12 chances that H₂ or CH₄ reacts at a collision with a metal were 1.6 decades off, too high in 12, which passes (rev-vdW-DF2 was 1.0 decades off, too high in 10, and passes). The 43 full layers' densities were 27% off, which misses. On metals the outcome was right for 42 of 43 molecules that react on heating, and 18 of 27 that leave whole, which misses. Another 5 of its slowest cases hadn't ended. No rate was checked for a precursor of Mo, Ru or Hf, on a native oxide, or for any precursor on a layer.", "In r²SCAN+rVV10, 39 bound states moved by 0.02 eV on average (1% of the binding), and by 0.2 eV at most. The tops of 34 fastest reactions moved by 0.11 eV (11% of the barrier): four were lower by 0.1 to 0.5 eV, and three were higher, the worst by 0.8 and 1.2 eV. Once a slower reaction's top fell by 0.5 eV, which made it the fastest. Both searches share their potentials and their rules for sites, so they can miss the same path.", "Outside the rates, energies are electronic ones, extrapolated to no smearing, with no zero-point, thermal or entropy terms and no spin–orbit coupling. They hold for this slab and coverage, and the slab's size wasn't varied for this case.", "The face is one ideal slab, without steps, defects or impurities other than any that its description names, and it carries one such molecule in each cell.", "These are calculated steps on ideal slabs, and no forecast of whether or where a film grows, even where the methods agree. A rule that we built on such steps called 22 of 50 published cases of selective deposition rightly (44%), where always saying “no selectivity” gets 25.", "The hydroxylated Si₃N₄ slab isn't in its lowest form. The values here count from the slab as it was prepared, unless they say otherwise."], "binding": {"reference": "The binding counts from another form of the surface, 0.02 eV below the prepared one in r²SCAN+rVV10, which was met in this search, so that the surface's own rearrangement isn't taken for binding. “The surface alone” below is that form, whose levels and dipole can differ from the prepared one's.", "value": {"quantity": "adsorption energy, which is negative where it binds. With its sign turned it's the barrier to desorption, if none lies in the way of adsorption", "eV": {"r²SCAN+rVV10": -0.08, "HSE06-D3(BJ)": -0.09, "optB88-vdW": -0.1, "rev-vdW-DF2": -0.07, "ωB97M-V": -0.09}, "agreement": "The slab's 5 methods with dispersion agree on the sign, and span 0.03 eV, about a value near zero."}, "held_by": "no bond or hydrogen bond, going by distances", "shortest_distances_Å": {"its H to the face's H": 2.35}, "states": {"the surface alone": {"bonded_neighbours_Å": {"H150": "O147 0.97"}, "bader_charges_e": {"H150": 0.61}, "gap_eV": {"r²SCAN+rVV10": 3.13, "HSE06-D3(BJ)": 3.98}, "band_edges_from_the_vacuum_eV": {"r²SCAN+rVV10": {"highest_filled": -5.42, "lowest_empty": -2.29}, "HSE06-D3(BJ)": {"highest_filled": -5.88, "lowest_empty": -1.9}}, "dipole_e_Å": -0.95}, "the free molecule": {"bonded_neighbours_Å": {"H170": "H171 0.74", "H171": "H170 0.74"}, "bader_charges_e": {"H170": 0.0, "H171": 0.0}, "homo_lumo_gap_eV": {"r²SCAN+rVV10": 10.91, "HSE06-D3(BJ)": 11.49}}, "the bound molecule": {"bonded_neighbours_Å": {"H150": "O147 0.97", "H170": "H171 0.74", "H171": "H170 0.74"}, "bader_charges_e": {"H150": 0.61, "H170": 0.01, "H171": 0.0, "sum over the atoms from the gas": 0.01}, "gap_eV": {"r²SCAN+rVV10": 3.13, "HSE06-D3(BJ)": 3.99}, "dipole_e_Å": -0.94}}, "vibrations": {"method": "r²SCAN+rVV10, harmonic, with imaginary wavenumbers written as negative", "moving_atoms": "H2", "zero_point_energy_less_the_reactants_eV": 0.06, "wavenumbers_per_cm": [4384, 361, 239, 218, 122, 83]}, "positions_Å": "O147 6.77 8.90 14.34; H150 6.06 9.56 14.32; H170 4.56 10.25 16.11; H171 4.83 9.59 16.33"}, "reactions": [{"sort": "displacement of the whole fragment from the face", "equation": "Ru(chd)(CO)₂* + H₂ → Ru(chd)(CO)₂(H₂), which leaves the face", "reacting_bonds": {"where_the_path's_search_began": "at the grafted Ru", "bonds_to_form": ["Ru151–H171"], "bonds_to_break": ["Ru151–O146"], "pairs_that_the_search_drew_together": ["Ru151–H170"], "bonds_free_to_break_or_stay": ["H170–H171"]}, "outcome": "One saddle was found on the path.", "reference": "Its energies count from another form of the surface, 0.02 eV below the prepared one in r²SCAN+rVV10.", "values": [{"quantity": "barrier, from the bound molecule to the highest saddle", "eV": {"r²SCAN+rVV10": 0.42, "HSE06-D3(BJ)": 0.42, "optB88-vdW": 0.43, "rev-vdW-DF2": 0.42, "ωB97M-V": 0.43}, "agreement": "The slab's 5 methods with dispersion span 0.01 eV, or 2% of r²SCAN+rVV10's value."}, {"quantity": "energy of the highest saddle, from the reactants apart", "eV": {"r²SCAN+rVV10": 0.34, "HSE06-D3(BJ)": 0.33, "optB88-vdW": 0.33, "rev-vdW-DF2": 0.35, "ωB97M-V": 0.33}, "agreement": "The slab's 5 methods with dispersion agree on the sign, and span 0.02 eV, or 6% of r²SCAN+rVV10's value."}, {"quantity": "reaction energy with all the products on the surface, from the reactants apart", "eV": {"r²SCAN+rVV10": -0.27, "HSE06-D3(BJ)": -0.33, "optB88-vdW": -0.14, "rev-vdW-DF2": -0.2, "ωB97M-V": -0.36}, "agreement": "The slab's 5 methods with dispersion agree on the sign, and span 0.22 eV, or 81% of r²SCAN+rVV10's value."}, {"quantity": "reaction energy with the by-product in the gas, from the reactants apart", "eV": {"r²SCAN+rVV10": 0.34, "HSE06-D3(BJ)": 0.25, "optB88-vdW": 0.51, "rev-vdW-DF2": 0.25, "ωB97M-V": 0.27}, "agreement": "The slab's 5 methods with dispersion agree on the sign, and span 0.26 eV, or 76% of r²SCAN+rVV10's value."}, {"quantity": "desorption energy of the by-product, which includes the surface's relaxation afterwards, with no barrier searched for", "eV": {"r²SCAN+rVV10": 0.61, "HSE06-D3(BJ)": 0.59, "optB88-vdW": 0.65, "rev-vdW-DF2": 0.45, "ωB97M-V": 0.62}, "agreement": "The slab's 5 methods with dispersion agree on the sign, and span 0.20 eV, or 33% of r²SCAN+rVV10's value."}], "states": [{"state": "the path's start", "is": "a minimum", "energy_eV": -0.04, "lengths_Å": {"Ru151–H171": 4.17, "Ru151–O146": 2.35, "Ru151–H170": 4.35, "H170–H171": 0.74}}, {"state": "the saddle", "is": "a saddle", "energy_eV": 0.34, "lengths_Å": {"Ru151–H171": 2.35, "Ru151–O146": 3.07, "Ru151–H170": 2.57, "H170–H171": 0.75}, "angles_deg": {"O146–Ru151–H171": 66, "H170–H171–Ru151": 98}, "imaginary_wavenumber_per_cm": 100, "bonded_neighbours_Å": {"O146": "H149 0.97, Si92 1.64", "Ru151": "C166 1.86, C168 1.87, C154 2.11, C155 2.17, C156 2.23, C157 2.30", "H170": "H171 0.75", "H171": "H170 0.75"}, "bader_charges_e": {"O146": -1.48, "Ru151": 0.78, "H170": 0.02, "H171": -0.01}, "gap_eV": {"r²SCAN+rVV10": 2.76, "HSE06-D3(BJ)": 3.62}, "dipole_e_Å": -0.72}, {"state": "the path's end", "is": "a minimum", "energy_eV": -0.27, "lengths_Å": {"Ru151–H171": 1.79, "Ru151–O146": 3.94, "Ru151–H170": 1.79, "H170–H171": 0.85}, "bonded_neighbours_Å": {"O146": "H149 0.97, Si92 1.63", "Ru151": "H171 1.79, H170 1.79, C168 1.88, C166 1.89, C154 2.16, C155 2.18, C156 2.20, C157 2.24", "H170": "H171 0.85, Ru151 1.79", "H171": "H170 0.85, Ru151 1.79"}, "bader_charges_e": {"O146": -1.47, "Ru151": 0.78, "H170": 0.01, "H171": -0.01}, "gap_eV": {"r²SCAN+rVV10": 4.05, "HSE06-D3(BJ)": 4.54}, "dipole_e_Å": -0.54}, {"state": "the surface after the step", "is": "a minimum", "bonded_neighbours_Å": {"O146": "H149 0.97, Si92 1.63"}, "bader_charges_e": {"O146": -1.46}, "gap_eV": {"r²SCAN+rVV10": 4.69, "HSE06-D3(BJ)": 5.07}, "band_edges_from_the_vacuum_eV": {"r²SCAN+rVV10": {"highest_filled": -6.61, "lowest_empty": -1.92}, "HSE06-D3(BJ)": {"highest_filled": -7.25, "lowest_empty": -2.17}}, "dipole_e_Å": -1.2}, {"state": "the leaving gas", "is": "a molecule of RuC₈H₁₀O₂", "lengths_Å": {"Ru151–H171": 1.77, "Ru151–H170": 1.78, "H170–H171": 0.86}, "bonded_neighbours_Å": {"Ru151": "H171 1.77, H170 1.78, C168 1.89, C166 1.90, C154 2.16, C155 2.18, C156 2.20, C157 2.24", "H170": "H171 0.86, Ru151 1.78", "H171": "H170 0.86, Ru151 1.77"}, "bader_charges_e": {"Ru151": 0.76, "H170": -0.01, "H171": -0.02}, "homo_lumo_gap_eV": {"r²SCAN+rVV10": 4.22, "HSE06-D3(BJ)": 5.07}}], "vibrations_at_its_top": {"method": "r²SCAN+rVV10, harmonic, with imaginary wavenumbers written as negative", "moving_atoms": "C8H11O3Ru", "zero_point_energy_less_the_reactants_eV": 0.06, "wavenumbers_per_cm": [4221, 3574, 3187, 3148, 3131, 3128, 3074, 3054, 3005, 2991, 2025, 1947, 1506, 1484, 1470, 1440, 1415, 1354, 1338, 1276, 1263, 1208, 1160, 1123, 1085, 1041, 1033, 1011, 979, 958, 917, 888, 850, 847, 822, 811, 715, 641, 628, 602, 581, 567, 553, 529, 504, 485, 467, 439, 415, 383, 369, 300, 274, 258, 249, 231, 197, 171, 146, 126, 98, 87, 65, 52, 44, 39, 23, 13, -180]}, "positions_Å": {"the saddle": "Si92 7.73 1.36 13.01; O146 6.77 1.35 14.33; H149 6.01 1.95 14.24; Ru151 6.02 -0.16 16.90; C152 4.13 1.82 18.26; C153 4.14 0.55 19.12; C154 5.42 -0.24 18.92; C155 6.68 0.46 18.87; C156 6.65 1.63 18.07; C157 5.42 1.98 17.48; H158 4.00 2.71 18.89; H159 3.29 1.82 17.56; H160 4.05 0.79 20.18; H161 3.29 -0.09 18.87; H162 5.42 -1.22 19.39; H163 7.60 0.10 19.33; H164 7.58 2.11 17.78; H165 5.44 2.78 16.74; C166 4.36 -0.39 16.09; O167 3.23 -0.53 15.90; C168 6.46 -1.98 16.83; O169 6.67 -3.11 16.80; H170 8.33 0.41 15.92; H171 8.32 -0.17 16.41", "the surface after the step": "Si92 7.73 1.36 13.02; O146 6.75 1.32 14.32; H149 6.03 1.96 14.26"}}, {"sort": "displacement of the fragment's CO", "equation": "Ru(chd)(CO)₂* + H₂ → Ru(chd)(CO)(H₂)* + CO", "reacting_bonds": {"where_the_path's_search_began": "at the grafted Ru", "bonds_to_form": ["Ru151–H171"], "bonds_to_break": ["Ru151–C166"], "pairs_that_the_search_drew_together": ["Ru151–H170"], "bonds_free_to_break_or_stay": ["H170–H171"]}, "outcome": "Two saddles were found on the path.", "reference": "Its energies count from another form of the surface, 0.02 eV below the prepared one in r²SCAN+rVV10.", "values": [{"quantity": "barrier, from the bound molecule to the highest saddle", "eV": {"r²SCAN+rVV10": 1.53, "HSE06-D3(BJ)": 1.5, "optB88-vdW": 1.54, "rev-vdW-DF2": 1.56, "ωB97M-V": 1.37}, "agreement": "The slab's 5 methods with dispersion span 0.19 eV, or 12% of r²SCAN+rVV10's value."}, {"quantity": "energy of the highest saddle, from the reactants apart", "eV": {"r²SCAN+rVV10": 1.45, "HSE06-D3(BJ)": 1.41, "optB88-vdW": 1.44, "rev-vdW-DF2": 1.49, "ωB97M-V": 1.28}, "agreement": "The slab's 5 methods with dispersion agree on the sign, and span 0.21 eV, or 14% of r²SCAN+rVV10's value."}, {"quantity": "largest rise to a saddle on the path itself, between the two states that give it in r²SCAN+rVV10", "definition": "The energy of saddle 2 less that of intermediate 1. It's the path's largest rise from a minimum to a later saddle.", "eV": {"r²SCAN+rVV10": 1.72, "HSE06-D3(BJ)": 1.75, "optB88-vdW": 1.58, "rev-vdW-DF2": 1.69, "ωB97M-V": 1.64}, "agreement": "The slab's 5 methods with dispersion span 0.17 eV, or 10% of r²SCAN+rVV10's value."}, {"quantity": "reaction energy with all the products on the surface, from the reactants apart", "eV": {"r²SCAN+rVV10": 1.22, "HSE06-D3(BJ)": 1.12, "optB88-vdW": 1.25, "rev-vdW-DF2": 1.32, "ωB97M-V": 0.81}, "agreement": "The slab's 5 methods with dispersion agree on the sign, and span 0.51 eV, or 42% of r²SCAN+rVV10's value."}, {"quantity": "reaction energy with the by-product in the gas, from the reactants apart", "eV": {"r²SCAN+rVV10": 1.33, "HSE06-D3(BJ)": 1.19, "optB88-vdW": 1.37, "rev-vdW-DF2": 1.35, "ωB97M-V": 0.94}, "agreement": "The slab's 5 methods with dispersion agree on the sign, and span 0.43 eV, or 32% of r²SCAN+rVV10's value."}, {"quantity": "desorption energy of the by-product, which includes the surface's relaxation afterwards, with no barrier searched for", "eV": {"r²SCAN+rVV10": 0.11, "HSE06-D3(BJ)": 0.07, "optB88-vdW": 0.11, "rev-vdW-DF2": 0.03, "ωB97M-V": 0.13}, "agreement": "The slab's 5 methods with dispersion agree on the sign, and span 0.10 eV, or 91% of r²SCAN+rVV10's value."}], "states": [{"state": "saddle 2", "is": "a saddle", "energy_eV": 1.45, "lengths_Å": {"Ru151–H171": 1.74, "Ru151–C166": 2.6, "Ru151–H170": 1.8, "H170–H171": 0.86}, "angles_deg": {"C166–Ru151–H171": 143, "H170–H171–Ru151": 80}, "imaginary_wavenumber_per_cm": 100, "bonded_neighbours_Å": {"Ru151": "H171 1.74, H170 1.80, C168 1.84, C155 2.11, C154 2.19, C156 2.19, C157 2.31", "C166": "O167 1.14", "H170": "H171 0.86, Ru151 1.80", "H171": "H170 0.86, Ru151 1.74"}, "bader_charges_e": {"Ru151": 0.75, "C166": 1.05, "H170": -0.04, "H171": 0.01}, "gap_eV": {"r²SCAN+rVV10": 2.75, "HSE06-D3(BJ)": 3.63}, "dipole_e_Å": -0.81, "other_bonds_since_the_reactants": "O134–Ru151 parted"}, {"state": "the path's end", "is": "a minimum", "energy_eV": 1.22, "lengths_Å": {"Ru151–H171": 1.7, "Ru151–C166": 3.52, "Ru151–H170": 1.74, "H170–H171": 0.91}, "bonded_neighbours_Å": {"Ru151": "H171 1.70, H170 1.74, C168 1.85, C155 2.12, C154 2.18, C156 2.19, C157 2.28, O146 2.31", "C166": "O167 1.13", "H170": "H171 0.91, Ru151 1.74", "H171": "H170 0.91, Ru151 1.70"}, "bader_charges_e": {"Ru151": 0.76, "C166": 1.17, "H170": -0.07, "H171": 0.0}, "gap_eV": {"r²SCAN+rVV10": 3.32, "HSE06-D3(BJ)": 3.89}, "dipole_e_Å": -1.07, "other_bonds_since_the_reactants": "O146–Ru151 formed, and O134–Ru151 parted"}, {"state": "the surface after the step", "is": "a minimum", "lengths_Å": {"Ru151–H171": 1.71, "Ru151–H170": 1.75, "H170–H171": 0.9}, "bonded_neighbours_Å": {"Ru151": "H171 1.71, H170 1.75, C168 1.83, C155 2.12, C154 2.17, C156 2.18, C157 2.27, O146 2.28", "H170": "H171 0.90, Ru151 1.75", "H171": "H170 0.90, Ru151 1.71"}, "bader_charges_e": {"Ru151": 0.76, "H170": -0.07, "H171": 0.0}, "gap_eV": {"r²SCAN+rVV10": 3.57, "HSE06-D3(BJ)": 3.98}, "band_edges_from_the_vacuum_eV": {"r²SCAN+rVV10": {"highest_filled": -5.38, "lowest_empty": -1.81}, "HSE06-D3(BJ)": {"highest_filled": -5.87, "lowest_empty": -1.89}}, "dipole_e_Å": -0.96, "other_bonds_since_the_reactants": "O146–Ru151 formed, and O134–Ru151 parted"}]}], "other_sorts_that_were_searched": [{"sort": "transfer of its hydrogen to the fragment's chd", "equation": "Ru(chd)(CO)₂* + H₂ → RuH(CO)₂(chd·H)*, and then RuC₈H₁₀O₂ leaves to the gas", "outcome": "DFT followed it, but its top, its product or its rate was unsound, so its values are left out. As calculated it wasn't clearly faster than those that are given, though it might be."}], "rates": {"about": "Rates are by transition-state theory, from each named method's energies on r²SCAN+rVV10's structures, with a value for each temperature. The spread is the range of the methods' logarithms. rev-vdW-DF2 and optB88-vdW are close kin, so their agreement shows little. Gases are ideal, with their translation, rigid rotation, symmetry number and spin. Calculated vibrations are r²SCAN+rVV10's harmonic ones, of the whole molecule and of the surface's light atoms that it engages. A small imaginary one counts as real, and any under 50 cm⁻¹ is raised to that. Estimated vibrations come from a rule of ours, which turns a gas's rigid motions into soft vibrations and is fitted to calculated ones, so their prefactors are only typical ones. On 919 calculated states, most of them outside that fit, it misses the free energy's thermal part by 12% on average (about 13-fold in a rate at 280 °C), and by far more with bulky ligands, so it's shifted to match a like calculated state where there is one. Where H₂ meets a precursor's fragment, the estimate for a top or an added product is instead the median of the like calculated ones, which misses those by 7% on average. Every site is taken to cover 0.2 nm², to match the calculated one, to ignore its neighbours and to trap each molecule that strikes it while it's empty. Desorption follows from that by detailed balance. “At once” marks a constant over kT/h, about 10¹³ s⁻¹, where this theory fails and no spread is given. A reaction's rate is how fast an unreacted site is converted for good, if that were its only reaction. A product can fall back until its by-product leaves, or until a further step uses it up, which is assumed to take a second. Only the time that a site spends unreacted is counted, so a rate can exceed that step's. The rate includes the wait for a molecule, so it can't exceed the collisions, and methods that all reach that limit may still differ on the barrier. Tunnelling, other conformers and a weakly bound molecule's free gliding are left out, so the spread isn't the whole error. These are single steps on an ideal face, and not rates of growth.", "celsius": [150, 250, 350, 450], "gas_pressure_Pa": 10, "log10_collisions_with_a_site_per_second": [5.3, 5.2, 5.2, 5.1], "the_whole_molecule": {"vibrations": "calculated", "entropy_of_adsorption_J_per_mol_K_at_250_C_and_1_bar": -75, "desorption": {"log10_rate_constant_per_second": {"r²SCAN+rVV10": ["at once", "at once", 13.0, 13.0], "rev-vdW-DF2": ["at once", "at once", 13.1, 13.0], "optB88-vdW": [12.8, 12.9, 12.9, 12.8], "HSE06-D3(BJ)": [12.9, 13.0, 12.9, 12.9], "ωB97M-V": [12.9, 12.9, 12.9, 12.9], "spread": [null, null, 0.2, 0.2]}}, "log10_share_of_sites_taken_if_it_did_not_react": {"r²SCAN+rVV10": [-7.8, -7.9, -7.9, -7.9], "rev-vdW-DF2": [-7.9, -7.9, -7.9, -7.9], "optB88-vdW": [-7.6, -7.7, -7.7, -7.7], "HSE06-D3(BJ)": [-7.7, -7.7, -7.8, -7.8], "ωB97M-V": [-7.7, -7.7, -7.7, -7.8], "spread": [0.3, 0.2, 0.2, 0.2]}}, "reactions": [{"equation": "Ru(chd)(CO)₂* + H₂ → Ru(chd)(CO)₂(H₂), which leaves the face", "vibrations": "calculated", "over_its_transition_state_from_the_bound_molecule": {"log10_prefactor_per_second_at_250_C": 12.3, "arrhenius_activation_energy_eV_at_250_C": {"r²SCAN+rVV10": 0.42, "rev-vdW-DF2": 0.43, "optB88-vdW": 0.44, "HSE06-D3(BJ)": 0.42, "ωB97M-V": 0.43}, "log10_rate_constant_per_second": {"r²SCAN+rVV10": [7.3, 8.3, 8.9, 9.4], "rev-vdW-DF2": [7.3, 8.2, 8.9, 9.4], "optB88-vdW": [7.2, 8.2, 8.8, 9.3], "HSE06-D3(BJ)": [7.3, 8.3, 8.9, 9.4], "ωB97M-V": [7.2, 8.2, 8.9, 9.4], "spread": [0.1, 0.1, 0.1, 0.1]}}, "log10_reverse_rate_constant_per_second": {"r²SCAN+rVV10": [6.9, 8.2, 9.1, 9.8], "rev-vdW-DF2": [7.5, 8.8, 9.6, 10.2], "optB88-vdW": [8.5, 9.5, 10.3, 10.8], "HSE06-D3(BJ)": [6.2, 7.7, 8.7, 9.5], "ωB97M-V": [5.9, 7.4, 8.5, 9.3], "spread": [2.6, 2.1, 1.8, 1.5]}, "desorption_of_its_by_product": {"log10_prefactor_per_second_at_250_C": 17.7, "arrhenius_activation_energy_eV_at_250_C": {"r²SCAN+rVV10": 0.5, "optB88-vdW": 0.54, "ωB97M-V": 0.51}, "log10_rate_constant_per_second": {"r²SCAN+rVV10": [11.7, 12.9, "at once", "at once"], "rev-vdW-DF2": ["at once", "at once", "at once", "at once"], "optB88-vdW": [11.2, 12.5, "at once", "at once"], "HSE06-D3(BJ)": [12.0, "at once", "at once", "at once"], "ωB97M-V": [11.6, 12.7, "at once", "at once"]}}, "log10_chance_that_a_colliding_molecule_reacts_before_it_leaves": {"r²SCAN+rVV10": [-5.8, -4.8, -4.1, -3.6], "rev-vdW-DF2": [-5.9, -4.9, -4.2, -3.6], "optB88-vdW": [-5.7, -4.7, -4.0, -3.5], "HSE06-D3(BJ)": [-5.6, -4.7, -4.0, -3.5], "ωB97M-V": [-5.7, -4.7, -4.0, -3.5], "spread": [0.3, 0.2, 0.2, 0.1]}, "log10_rate_per_site_per_second_if_it_were_the_only_reaction": {"r²SCAN+rVV10": [-0.5, 0.4, 1.1, 1.5], "rev-vdW-DF2": [-0.6, 0.3, 1.0, 1.5], "optB88-vdW": [-0.4, 0.5, 1.1, 1.6], "HSE06-D3(BJ)": [-0.4, 0.5, 1.2, 1.6], "ωB97M-V": [-0.4, 0.5, 1.1, 1.6], "spread": [0.2, 0.2, 0.2, 0.1]}}, {"equation": "Ru(chd)(CO)₂* + H₂ → Ru(chd)(CO)(H₂)* + CO", "vibrations": "calculated and estimated", "over_its_transition_state_from_the_bound_molecule": {"log10_prefactor_per_second_at_250_C": 11.3, "log10_rate_constant_per_second": {"r²SCAN+rVV10": [-6.7, -3.3, -0.9, 0.8], "rev-vdW-DF2": [-7.1, -3.6, -1.2, 0.5], "optB88-vdW": [-6.8, -3.4, -1.0, 0.7], "HSE06-D3(BJ)": [-6.4, -3.0, -0.7, 0.9], "ωB97M-V": [-4.8, -1.8, 0.3, 1.9], "spread": [2.3, 1.8, 1.5, 1.4]}}, "log10_rate_per_site_per_second_if_it_were_the_only_reaction": {"r²SCAN+rVV10": [-14.6, -11.1, -8.8, -7.1], "rev-vdW-DF2": [-15.0, -11.5, -9.2, -7.6], "optB88-vdW": [-14.4, -11.0, -8.7, -7.1], "HSE06-D3(BJ)": [-14.1, -10.8, -8.5, -6.8], "ωB97M-V": [-12.5, -9.5, -7.4, -5.9], "spread": [2.5, 2.0, 1.8, 1.7]}}]}, "notes_on_the_results": {"doubts": ["The crystal's own narrow channels run straight through the slab, to its held back. Its lowest empty level lies at its back.", "The fragment is taken as given. By r²SCAN+rVV10 at 250 °C and 10 Pa it forms at 10^-9.7 s⁻¹ for each site."]}, "run_times": ["r²SCAN+rVV10 relaxation, with the learned potential PET-MAD choosing the steps, 16 runs (150 to 171 atoms): 61 to 571 s each on 16 vCPUs (AMD EPYC, Intel Xeon).", "r²SCAN+rVV10 single point, with a search for lower electronic states, 32 runs (150 to 171 atoms): 93 to 604 s each on 16 vCPUs (AMD EPYC, Intel Xeon).", "r²SCAN+rVV10 relaxation of a molecule in the DFT code, with the learned potential PET-MAD choosing the steps, 5 runs (2 to 21 atoms): 13 to 373 s each on 8 vCPUs (AMD EPYC, Intel Xeon).", "r²SCAN+rVV10 single point of a molecule in the DFT code, with a search for lower electronic states, 4 runs (2 to 21 atoms): 18 to 65 s each on 8 vCPUs (AMD EPYC, Intel Xeon).", "search for the step's paths with the learned potential PET-MAD and D3(BJ), 3 runs (171 atoms): 5,094 to 9,191 s each on 16 vCPUs (AMD EPYC).", "first guesses at the step's saddles with the learned potential PET-MAD and D3(BJ), 3 runs (171 atoms): 559 to 894 s each on 16 vCPUs (AMD EPYC).", "searches for saddles and their ends with a learned potential, and not DFT, 9 runs (171 atoms): 15 to 442 s each on one shared H100.", "turning groups about their bonds, with no energies, 3 runs: 3 to 5 s each on 4 vCPUs (AMD EPYC).", "checks of the proposed structures with the learned potential PET-MAD and D3(BJ), 3 runs (171 atoms): 497 to 830 s each on 8 vCPUs (AMD EPYC, Intel Xeon).", "r²SCAN+rVV10 search for saddles and their ends in the DFT code, with the learned potential PET-MAD choosing the steps, 3 runs (171 atoms): 1,526 to 4,189 s each on 32 vCPUs (AMD EPYC, Intel Xeon).", "r²SCAN+rVV10 search for saddles and their ends in the DFT code, with the learned potential PET-MAD choosing the steps, 4 runs (171 atoms): 1,499 to 2,773 s each on 16 vCPUs (AMD EPYC, Intel Xeon).", "anneals by molecular dynamics, and relaxations with a learned potential, and not DFT, 3 runs (150 to 171 atoms): 50 to 63 s each on one shared H100.", "rev-vdW-DF2 single point of a molecule in the DFT code, with a search for lower electronic states, 4 runs (2 to 21 atoms): 10 to 62 s each on 8 vCPUs (AMD EPYC, Intel Xeon).", "optB88-vdW single point of a molecule in the DFT code, with a search for lower electronic states, 4 runs (2 to 21 atoms): 10 to 56 s each on 8 vCPUs (AMD EPYC, Intel Xeon).", "HSE06-D3(BJ) single point of a molecule in the DFT code, with a search for lower electronic states, 2 runs (2 atoms): 9 to 33 s each on 8 vCPUs (AMD EPYC, Intel Xeon).", "ωB97M-V single point of a molecule in the DFT code, with a search for lower electronic states, 2 runs (2 atoms): 25 to 34 s each on 8 vCPUs (AMD EPYC).", "rev-vdW-DF2 single point, with a search for lower electronic states, 4 runs (150 to 169 atoms): 53 to 147 s each on 16 vCPUs (AMD EPYC, Intel Xeon).", "optB88-vdW single point, with a search for lower electronic states, 4 runs (150 to 169 atoms): 56 to 158 s each on 16 vCPUs (AMD EPYC, Intel Xeon).", "HSE06-D3(BJ) single point, with a search for lower electronic states, 4 runs (150 to 169 atoms): 332 to 667 s each on 16 vCPUs (Intel Xeon).", "a run of the DFT code that needed more memory, 5 runs (169 to 171 atoms): 933 to 3,513 s each on 16 vCPUs (AMD EPYC, Intel Xeon).", "ωB97M-V single point, with a search for lower electronic states, 2 runs (169 atoms): 954 to 1,389 s each on 32 vCPUs (Intel Xeon).", "rev-vdW-DF2 single points on 5 structures in the DFT code, with a search for lower electronic states (171 atoms): 734 s on 16 vCPUs (Intel Xeon).", "optB88-vdW single points on 5 structures in the DFT code, with a search for lower electronic states (171 atoms): 977 s on 16 vCPUs (Intel Xeon).", "HSE06-D3(BJ) single points on 5 structures in the DFT code, with a search for lower electronic states (171 atoms): 3,756 s on 16 vCPUs (Intel Xeon).", "ωB97M-V single points on 5 structures in the DFT code, with a search for lower electronic states (171 atoms): 3,016 s on 32 vCPUs (AMD EPYC).", "rev-vdW-DF2 single points on 6 structures in the DFT code, with a search for lower electronic states (171 atoms): 384 s on 16 vCPUs (AMD EPYC).", "optB88-vdW single points on 6 structures in the DFT code, with a search for lower electronic states (171 atoms): 303 s on 16 vCPUs (AMD EPYC).", "HSE06-D3(BJ) single points on 6 structures in the DFT code, with a search for lower electronic states (171 atoms): 1,750 s on 16 vCPUs (AMD EPYC).", "ωB97M-V single points on 6 structures in the DFT code, with a search for lower electronic states (171 atoms): 4,833 s on 32 vCPUs (AMD EPYC).", "HSE06-D3(BJ) single point of a molecule in the DFT code, with a search for lower electronic states, 2 runs (21 atoms): 71 to 117 s each on 16 vCPUs (Intel Xeon).", "ωB97M-V single point of a molecule in the DFT code, with a search for lower electronic states, 2 runs (21 atoms): 134 to 255 s each on 16 vCPUs (Intel Xeon).", "ωB97M-V single point, with a search for lower electronic states, 2 runs (150 to 169 atoms): 501 to 2,270 s each on 16 vCPUs (AMD EPYC, Intel Xeon).", "rev-vdW-DF2 single points on 4 structures in the DFT code, with a search for lower electronic states (171 atoms): 690 s on 16 vCPUs (Intel Xeon).", "optB88-vdW single points on 4 structures in the DFT code, with a search for lower electronic states (171 atoms): 312 s on 16 vCPUs (Intel Xeon).", "HSE06-D3(BJ) single points on 4 structures in the DFT code, with a search for lower electronic states (171 atoms): 2,871 s on 16 vCPUs (Intel Xeon).", "ωB97M-V single points on 4 structures in the DFT code, with a search for lower electronic states (171 atoms): 5,569 s on 32 vCPUs (AMD EPYC).", "r²SCAN+rVV10 force constants by finite differences in the DFT code, 15 runs (150 to 171 atoms): 163 to 2,278 s each on 16 vCPUs (AMD EPYC, Intel Xeon).", "r²SCAN+rVV10 force constants by finite differences in the DFT code, 3 runs (2 to 21 atoms): 25 to 2,378 s each on 8 vCPUs (AMD EPYC, Intel Xeon)."]}